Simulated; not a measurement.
{"formula": "Ni5Pd", "space_group": "Cmmm", "property": "electric field gradients and quadrupole couplings", "method": {"name": "r²SCAN", "program": "our DFT code", "known_error": "In our tests on 74 crystals, none a known magnet or with a U, 83 quadrupole couplings lay typically 10% from the measured ones, but small ones can be far off, and in four salts with nearly degenerate d orbitals Fe's Mössbauer splittings were mostly 1.6 to 3 times too large."}, "notes": ["The gradients are for atoms at rest. Vzz is the tensor's principal value of largest size. A coupling is the size of eQVzz/h, for the isotope's tabulated quadrupole moment Q (Stone, IAEA, INDC(NDS)-0833, 2021). A site's number counts its element's sites in the structure's order.", "The gradient at Pd is what is left of large parts that cancel. In our repeats of gradients over 0.3 × 10²¹ V/m² that passed our other checks, our DFT code's and VASP's sizes differed by over a quarter at 3 of 36 sites of Pd and 12 of 55 of Pt.", "The gradients are those of the magnetic state, whose order, uneven filling of the orbitals or slight distortion can give a site a gradient or an asymmetry that the structure's symmetry forbids. Where it makes a site's atoms differ, the largest is given. An NQR line leaves out the hyperfine field of that order, which would split it.", "The remaining notes are on the crystal's structure and ground state.", "r²SCAN can give a metal moments that are too large, or that the real one lacks, and can choose the wrong order."], "caution": "Some of these results are doubtful; see the notes after them.", "structure": {"cell": {"a": 3.57, "b": 10.667, "c": 3.571}, "sites": [["Ni", "2a", 0, 0, 0], ["Ni", "4i", 0, 0.3283, 0], ["Ni", "4j", 0, 0.172, 0.5], ["Pd", "2c", 0.5, 0, 0.5]], "relaxed_in": "r²SCAN", "starting_structure": "a calculated one from the Alexandria database"}, "values": {"sites": {"Ni1": {"Vzz_1e21_V_per_m2": -0.27, "asymmetry": 0.07, "Vzz_axis": "along c", "isotope": "61Ni", "quadrupole_coupling_size_MHz": 1.07, "highest_NQR_line_MHz": 0.538}, "Ni2": {"Vzz_1e21_V_per_m2": -0.07, "asymmetry": 0.55, "Vzz_axis": "along c", "isotope": "61Ni", "quadrupole_coupling_size_MHz": 0.278, "highest_NQR_line_MHz": 0.146}, "Ni3": {"Vzz_1e21_V_per_m2": -0.21, "asymmetry": 0.48, "Vzz_axis": "along a", "isotope": "61Ni", "quadrupole_coupling_size_MHz": 0.813, "highest_NQR_line_MHz": 0.422}, "Pd": {"Vzz_1e21_V_per_m2": -0.4, "asymmetry": 0.24, "isotope": "105Pd", "quadrupole_coupling_size_MHz": 6.36, "highest_NQR_line_MHz": 1.89}}}, "ground_state": {"method": "r²SCAN", "program": "our DFT code", "energy_above_hull_meV_per_atom": 33, "magnetic_order": "ferromagnetic"}, "notes_on_the_results": {"notes": ["At Ni1, a coarser mesh of k-points changes the gradient by 6%.", "At Ni2, a coarser mesh of k-points changes the gradient by 13%.", "At Ni3, a coarser mesh of k-points changes the gradient by 7%.", "By Löwdin's projections, Ni1's d orbitals hold 8.79 electrons, and dxy + dx²−y² − (dxz + dyz)/2 − dz² is +0.02, with z along the axis of Vzz; Ni2's d orbitals hold 8.78 electrons, and dxy + dx²−y² − (dxz + dyz)/2 − dz² is +0.01, with z along the axis of Vzz; Ni3's d orbitals hold 8.78 electrons, and dxy + dx²−y² − (dxz + dyz)/2 − dz² is +0.01, with z along the axis of Vzz. These counts move charge from anions to cations, so they compare only between sites with like neighbours, and to about 0.03 electron. A positive imbalance makes Vzz more positive, but uneven p orbitals, which aren't counted, often outweigh it.", "The gradient at Ni1, Ni2 and Ni3 is less sure than the known error says. In our repeats of gradients over 0.3 × 10²¹ V/m² that passed our other checks, our DFT code's and VASP's sizes differed by over a quarter at 17 of 48 sites of Ni and 12 of 44 of Ir, against 4% of all others.", "At Pd, a coarser mesh of k-points may change the gradient by up to a quarter, or by 0.04 × 10²¹ V/m² where it is small."]}, "run_times": {"this_property": ["Our DFT code, r²SCAN single point with electric field gradients, 2 runs (6 atoms, spin-polarised): 46 s (2,700 k-points) and 1.8 min (5,760 k-points) on 16 vCPUs (AMD EPYC).", "Our DFT code, r²SCAN single point (6 atoms, 1,344 k-points, spin-polarised): 1.9 min on 4 vCPUs (AMD EPYC).", "Together these used 48 vCPU-minutes."]}}